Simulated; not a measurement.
{"formula": "BaBO2(OH)", "space_group": "P2_1/c", "property": "spin–orbit splittings at the band edges", "method": {"name": "r²SCAN with spin–orbit coupling", "program": "dft", "known_error": "In our tests on 11 semiconductors with no atom heavier than tellurium, r²SCAN's split-off energies were typically 5% under the measured ones (in Carrier and Wei, arXiv:cond-mat/0403409), while its gaps are usually too narrow, and its spin splittings have had only one test against measurement (Sakano et al., arXiv:1205.3005)."}, "notes": ["The bands, and so the gap, were made self-consistent with spin–orbit coupling, with no atom moved.", "The crystal has an inversion, which with time reversal keeps every level twofold, so no band's spins are split.", "Coordinates of k are in the reciprocal axes of the conventional cell.", "The remaining notes are on the crystal's structure and ground state.", "The gap in r²SCAN is typically 20 to 30% too narrow, by our tests."], "caution": "The crystal's structure or ground state is in some doubt; see the notes after the results.", "structure": {"cell": {"a": 4.196, "b": 10.168, "c": 8.628, "beta": 115.76}, "sites": [["Ba", "4e", 0.0584, 0.0138, 0.2692], ["H", "4e", 0.1782, 0.7358, 0.6063], ["B", "4e", 0.3035, 0.2485, 0.6045], ["O", "4e", 0.009, 0.1781, 0.9819], ["O", "4e", 0.3139, 0.1165, 0.5865], ["O", "4e", 0.461, 0.678, 0.2643]], "relaxed_in": "r²SCAN", "starting_structure": "a guess, made by putting other elements into another crystal's structure, and relaxing or resizing it with learned potentials"}, "values": {"r²SCAN_gap_without_the_coupling_eV": 4.64, "r²SCAN_gap_with_the_coupling_eV": 4.64, "valence_top_at": "zone-boundary point k = (0.5, 0, 0)", "conduction_bottom_at": "Γ", "valence_spin_splitting_meV": 0, "valence_spin_splitting_coefficient_α_eV_Å": 0, "conduction_spin_splitting_meV": 0, "conduction_spin_splitting_coefficient_α_eV_Å": 0}, "ground_state": {"method": "r²SCAN", "program": "dft", "energy_above_hull_meV_per_atom": 7, "magnetic_order": "none"}, "notes_on_the_results": {"notes": ["Without the coupling, neither edge is a threefold level that lies clear of the other bands, so no split-off energy is given.", "The remaining notes are on the crystal's structure and ground state.", "The crystal lies 7 meV per atom above another structure of this formula, one from our own calculations in space group P2_1/c too but with its atoms arranged differently."]}, "run_times": {"this_property": ["r²SCAN+SOC single point with band energies (24 atoms, 36 k-points, with a search for the band edges over many further k-points): 20 s on 16 vCPUs (AMD EPYC)."]}}